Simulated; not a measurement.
{"formula": "Cu2ZnSnSe3S", "space_group": "P1", "property": "point defect", "of": {"defect": "F on Se's site", "site": ["Se", "1a", 0.1623, 0.6411, 0.7755]}, "method": {"name": "HSE06 supercell at one k-point, with the atoms held where r²SCAN left them after a search in PBEsol, and corrected for its size", "program": "VASP 6.6.1, with our DFT code for the band gap and the permittivities, and pydefect 0.10.1 for the correction"}, "notes": ["Charges from +1 to −1 were calculated, in a supercell of 48 atoms whose images lie 10.5 Å apart. There, at one mean-value k-point, away from Γ, VASP relaxed 13 defect structures with PBEsol, and then, with r²SCAN, the best at each charge that the defect held. A relaxation stops, often at its first step in the second functional, once it is predicted to gain under 4 meV more in the first or 8 meV in the second, and that gain is counted. One that runs out of steps may have up to 50 meV left. The size correction (after Kumagai and Oba) uses a static permittivity of 12.4 to 13.3 by axis, from our DFT code's perturbation theory with r²SCAN. That functional gives this crystal a direct gap of only 0.19 eV, so the permittivity is a rough one, from a coarse k-mesh that avoids the points of high symmetry. Of three sites it is on the one that is lowest at a charge of +1, by 0.04 and 0.04 eV in PBEsol. Its other charges were started only there, and on another site its levels may differ.", "Only the nearest neighbours are listed, so longer bonds may be left out.", "The remaining notes are on the crystal's structure and ground state.", "r²SCAN puts Cu's and Ag's filled d levels too high, so such a compound's gap is typically 0.6 to 1.1 eV too narrow, and can close."], "caution": "Some of these results are doubtful; see the notes after them.", "values": {"host_band_gap_eV": 0.91, "stable_charges": [1, -1], "transition_levels": [{"charges": "+1/-1", "above_valence_band_eV": 0.66, "below_conduction_band_eV": 0.25}]}, "structure": {"cell": {"a": 5.625, "b": 5.627, "c": 6.872, "alpha": 114.05, "beta": 113.9, "gamma": 90.16}, "sites": [["Cu", "1a", 0, 0, 0], ["Cu", "1a", 0.2953, 0.7635, 0.5282], ["Zn", "1a", 0.5277, 0.4827, 0.0084], ["Sn", "1a", 0.7702, 0.2402, 0.5157], ["Se", "1a", 0.1623, 0.6411, 0.7755], ["Se", "1a", 0.3739, 0.373, 0.2542], ["Se", "1a", 0.9134, 0.8537, 0.2547], ["S", "1a", 0.6448, 0.1129, 0.7714]], "relaxed_in": "r²SCAN", "starting_structure": "a calculated one from the Materials Project"}, "ground_state": {"method": "r²SCAN", "program": "our DFT code", "energy_above_hull_meV_per_atom": 16, "magnetic_order": "none"}, "notes_on_the_results": {"notes": ["VASP then ran HSE06 on three of the defect's structures and on the perfect cell, with the atoms held. Those are the states that were stable in r²SCAN or might become so, and the hybrid hasn't tested any other charge. The valence-band top is the perfect cell's highest level, moved by r²SCAN's step from its k-point to the true top, and the gap of 0.9 eV is HSE06's by our DFT code. These values leave out spin–orbit coupling, which narrows the ground state's gap by 0.02 eV.", "As the Fermi level rises through the gap, the defect's charge goes from +1 to −1. (+1/−1) lies 0.66 eV above the valence-band top and 0.25 eV below the conduction-band bottom. It takes more than one electron at once (negative U), and there the charge 0 lies 0.17 eV higher.", "Counting from the valence-band top, the study from r²SCAN's energies, in the same gap, has (+1/−1) at 0.61 eV.", "At a charge of +1, it has 1 Sn at 2.08 Å and 1 Zn at 2.12 Å, where Se had 2 Cu at 2.43 Å, 1 Zn at 2.47 Å and 1 Sn at 2.58 Å (of which 2 Cu are now 3.59 Å away), and lies 1.0 Å off the site. At a charge of −1, it has 1 Zn at 1.94 Å, 1 Cu at 2.23 Å and 1 Sn at 2.72 Å, where Se had 2 Cu at 2.43 Å, 1 Zn at 2.47 Å and 1 Sn at 2.58 Å (of which 1 Cu is now 3.79 Å away), and lies 1.1 Å off the site.", "Not every starting structure settled in the search for a distortion that traps an electron at a charge of +1, so a lower state at a charge of 0 may have been missed."], "on_the_method": {"known_error": "Twenty donors' levels were 0.13 eV from measured ones on average, but the eight deeper than 0.1 eV were 0.3 off and the worst 1.2."}}, "run_times": {"this_property": ["Our DFT code, r²SCAN single point (8 atoms, 4×4×4 k-mesh): 30 s on 4 vCPUs (Intel Xeon Platinum 8124M).", "Our DFT code, HSE06 single point with band energies, 2 runs (8 atoms, 100 k-points): 83 s (bands at 2 k-points) and 3.5 min (bands at 7 k-points) on 16 vCPUs.", "Our DFT code, HSE06 single point (8 atoms, 100 k-points): 2.8 min on 16 vCPUs (AMD EPYC).", "Our DFT code, r²SCAN single point with band energies (8 atoms, 5×5×5 k-mesh, bands at 4 k-points): 17 s on 4 vCPUs (Intel Xeon 6975P-C).", "Our DFT code, r²SCAN DFPT permittivity and Born charges with their ground state (8 atoms, 4×4×4 k-mesh): 10 min on 4 vCPUs (AMD EPYC 9R45).", "Our DFT code, r²SCAN DFPT Γ-point phonons with their ground state (8 atoms, 4×4×4 k-mesh): 4.3 min on 4 vCPUs (Intel Xeon 6975P-C).", "pydefect, finite-size charge corrections, 17 runs: 2 to 3 s each on 4 vCPUs, summing to 39 s.", "Its runs, timed or not, include those on the perfect crystal, and the semilocal search for the defect's structures."]}}